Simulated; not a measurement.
{"material": "amorphous SiO₂/largely crystalline HfO₂ with an oxide layer of 75% Nb and 25% Ga", "family": "dipole layers between amorphous silica and largely crystalline hafnia", "design": {"dopant": "Ga", "codopant": "Nb", "share": 75}, "added_cations_1e14_per_cm2": {"Ga": 1.81, "Nb": 5.44}, "method": "Learned potentials made this structure. NEP89 quenched the two films, and PET-MAD relaxed them, and then, with every mass set to 25 u, melted the middle of the stack at 5000 K, held it at 3200 K for 4.5 ps, cooled it to 1400 K in 9 ps and then to 100 K, and relaxed it. r²SCAN at 500 eV (PAW, Γ point, dipole correction) then relaxed it for up to 12 steps, towards 0.12 eV/Å. Atoms tagged 0 stayed where the potentials put them, and those tagged 2 moved as one body. The undoped stacks' and crystalline oxides' values were calculated beforehand in the DFT code, with the same PAW files. A threshold shift is the vacuum step of a blank, which is the same stack with a layer of HfO₂, less this stack's.", "check_against_measurements": "This method missed its check: for six elements, differences between mean shifts were 0.32 V off, where 0.25 was allowed and predicting no change gives 0.44. That supports a large change's direction, and not its size. The other quantities are unchecked. No measured shift was compared for Ga. No measured shift was compared for Nb.", "limits": "There is no silicon channel, gate metal or fixed charge, and the layer was put at the interface by hand. The potentials have no explicit long-range electrostatics. PET-MAD's energies favour large dipoles more than r²SCAN's do, so it probably exaggerates differences between layers. The slab's free faces can set its gap. The melt's height is fixed by an assumed volume for each oxide, which the added thickness mostly repeats.", "note": "This is one small glass. Its step scatters from glass to glass by 0.6 to 1.2 V, depending on the layer, so only the mean of many is a prediction. A state's shares are as the DFT code divides it among the atoms, and another division would give other shares.", "zero_of_the_shifts": "The blank only adds HfO₂ to HfO₂, which should shift nothing, yet its vacuum step lies 0.26 ± 0.05 V from that of the stack with no layer, for an unknown cause. So the zero of these shifts is unsure by about that much, and those from the blank were mostly more negative than the measured ones. This layer's mean shift is negative from the blank and positive from the stack with no layer, so the calculation doesn't show which way it moves a threshold.", "threshold_shift_of_all_cells_V": {"mean": -0.053, "standard_error": 0.064, "cells": 125, "mean_from_the_stack_with_no_layer": 0.201}, "r2SCAN": {"vacuum_step_hafnia_less_silica_eV": -1.886, "slab_gap_eV": 3.524, "highest_filled_state_shares": {"Si": 0.0, "O": 0.95, "Hf": 0.04, "Ga": 0.0, "Nb": 0.0}, "lowest_empty_state_shares": {"Si": 0.01, "O": 0.31, "Hf": 0.0, "Ga": 0.0, "Nb": 0.68}, "threshold_shift_V": -0.206, "largest_force_left_eV_per_angstrom": 0.119, "dopants": {"Ga": {"effective_coordination_number": 3.93, "oxygen_bond_angstrom": 1.832, "share_of_its_oxygens_on_Si": 0.57, "share_of_its_oxygens_on_Hf": 0.0}, "Nb": {"effective_coordination_number": 4.35, "oxygen_bond_angstrom": 1.9, "share_of_its_oxygens_on_Si": 0.3, "share_of_its_oxygens_on_Hf": 0.3}}, "Si_O_Si_bridges": 43, "oxygens_on_one_Si": 10, "O_O_bonds": 0}, "structure_from_the_learned_potentials": {"cell_angstrom": [10.5, 10.5, 30.0], "elements": "Si O Si Si Si O O O O Si O O Si O O O O O Si O O Si O O Si Si O Si O Si O O O O Si O O Si O Si O O O Si Si O Si Si Si O Si O O O Si O O O O O O O O Si O O O O O Si O O O Hf Hf Hf Hf Hf Hf O Hf O Hf O O O O O Hf Hf O O O O Hf O O O Hf O O O O O Hf O O O O Hf Hf Hf Hf O O O O O O O O Hf O Hf O O O Hf O O O O Hf O O O O Hf O Hf O O Hf O O Ga O O O O Nb Ga O O O O Nb O O O Nb O O O Nb Nb O Nb O O", "tags": "11110110001110111110001100100110001001000111100100111100011001000011011112122121111121212221122221111212121121221211221111211221112211222222122211111111111111111111111111", "positions_angstrom": [[9.726, 7.756, 11.929], [7.018, 2.329, 14.635], [7.152, 8.994, 11.956], [2.156, 7.002, 9.708], [8.864, 7.868, 6.618], [8.376, 2.435, 12.342], [1.254, 5.685, 10.119], [5.533, 2.681, 6.955], [7.373, 4.471, 6.315], [2.384, 2.802, 9.171], [3.004, 9.5, 12.817], [9.398, 4.265, 10.503], [2.673, 7.124, 15.331], [10.433, 10.126, 8.846], [4.682, 10.254, 10.815], [8.712, 1.278, 9.999], [10.452, 0.995, 11.955], [3.136, 1.589, 9.905], [8.038, 7.518, 9.656], [9.747, 3.645, 5.667], [7.304, 3.575, 8.76], [9.928, 2.061, 6.047], [8.269, 8.001, 12.614], [0.364, 8.776, 12.463], [4.35, 5.27, 9.075], [6.373, 3.944, 7.466], [2.34, 7.738, 11.136], [0.784, 9.171, 7.834], [3.167, 4.187, 8.956], [0.481, 4.417, 10.821], [0.54, 4.016, 12.457], [6.188, 0.344, 5.937], [8.029, 0.079, 7.782], [1.421, 7.861, 8.52], [8.893, 1.115, 11.588], [2.064, 2.247, 7.708], [4.922, 0.519, 8.289], [5.175, 3.57, 11.364], [10.311, 8.581, 6.697], [8.949, 4.845, 6.448], [3.718, 6.763, 9.155], [3.633, 9.025, 18.697], [9.487, 7.853, 10.333], [8.447, 4.624, 9.276], [4.643, 1.028, 9.824], [1.906, 10.106, 7.151], [2.13, 1.106, 6.574], [7.497, 3.257, 13.378], [5.07, 1.144, 6.789], [5.334, 5.141, 7.807], [4.48, 10.056, 12.414], [5.726, 9.009, 12.768], [5.551, 2.245, 10.442], [7.662, 5.958, 9.768], [7.746, 10.481, 6.176], [3.649, 1.097, 5.991], [9.071, 6.394, 5.943], [5.142, 4.898, 10.441], [3.77, 3.381, 12.116], [9.815, 1.931, 7.676], [0.899, 1.515, 5.576], [4.749, 0.865, 13.28], [9.45, 4.824, 8.005], [9.256, 0.728, 8.615], [8.181, 7.773, 8.103], [7.981, 8.925, 5.737], [1.904, 7.274, 13.864], [6.264, 3.846, 12.547], [8.751, 1.072, 5.459], [1.928, 8.312, 12.59], [6.952, 8.451, 10.428], [1.111, 3.112, 10.093], [5.268, 6.43, 20.89], [7.056, 9.195, 24.112], [5.291, 7.744, 19.128], [8.806, 6.611, 23.013], [5.304, 1.359, 23.01], [3.475, 5.235, 20.414], [5.304, 6.608, 23.014], [0.643, 4.44, 15.155], [6.878, 5.123, 20.422], [1.978, 7.699, 16.671], [8.825, 2.126, 19.082], [0.185, 6.359, 18.881], [1.803, 10.49, 24.481], [10.287, 3.48, 19.292], [0.059, 5.202, 22.534], [1.999, 3.88, 20.318], [0.055, 9.197, 24.112], [1.804, 6.609, 23.017], [0.052, 10.451, 22.528], [1.803, 6.399, 20.918], [5.401, 1.135, 20.874], [3.553, 10.446, 22.526], [0.055, 3.945, 24.114], [7.056, 2.472, 22.722], [1.802, 2.796, 24.538], [1.872, 9.088, 20.464], [8.842, 7.587, 19.205], [5.903, 2.63, 17.245], [8.828, 6.063, 20.795], [8.806, 8.046, 24.54], [8.837, 7.692, 17.152], [5.304, 10.487, 24.483], [7.088, 10.133, 20.431], [0.056, 7.728, 22.722], [2.955, 5.541, 15.531], [1.727, 1.13, 20.766], [8.803, 10.488, 24.487], [3.528, 10.292, 20.327], [8.806, 1.36, 23.012], [3.555, 9.195, 24.111], [0.115, 10.132, 20.371], [1.805, 8.049, 24.541], [7.044, 0.929, 18.792], [0.02, 8.823, 18.8], [7.057, 10.445, 22.527], [3.554, 7.721, 22.725], [5.262, 9.142, 20.636], [8.87, 8.984, 20.733], [3.536, 6.483, 18.885], [5.45, 2.285, 19.189], [0.054, 2.479, 22.72], [1.678, 2.359, 18.939], [10.209, 6.252, 12.235], [7.056, 7.722, 22.723], [8.802, 5.237, 24.484], [1.848, 7.797, 18.691], [8.824, 1.064, 20.831], [4.064, 3.089, 15.285], [5.305, 2.795, 24.537], [3.551, 5.194, 22.531], [0.252, 5.118, 20.389], [5.043, 3.998, 20.11], [7.052, 5.196, 22.529], [3.554, 2.472, 22.723], [5.303, 5.237, 24.486], [3.554, 3.944, 24.114], [8.806, 2.796, 24.54], [1.802, 1.361, 23.009], [8.7, 2.217, 17.02], [5.305, 8.046, 24.537], [7.055, 3.943, 24.112], [1.805, 5.238, 24.493], [5.587, 7.746, 17.086], [0.596, 2.218, 13.102], [7.412, 3.38, 19.688], [4.029, 7.969, 14.928], [7.016, 6.324, 18.927], [7.864, 10.438, 12.032], [6.939, 1.469, 16.292], [3.773, 2.343, 13.605], [7.121, 8.77, 18.973], [8.349, 10.454, 16.174], [2.71, 3.774, 17.744], [1.19, 2.098, 16.798], [10.099, 5.328, 13.95], [5.641, 0.047, 16.082], [0.159, 9.758, 15.714], [7.297, 8.361, 14.934], [5.606, 8.714, 15.614], [3.584, 1.42, 18.97], [2.035, 2.253, 14.169], [9.949, 1.82, 14.581], [2.455, 3.715, 15.91], [9.093, 8.57, 15.661], [0.039, 0.933, 18.725], [10.182, 1.058, 16.176], [8.428, 4.47, 13.966], [9.789, 7.0, 14.746]]}, "structure_after_r2SCAN": {"cell_angstrom": [10.5, 10.5, 30.0], "elements": "Si O Si Si Si O O O O Si O O Si O O O O O Si O O Si O O Si Si O Si O Si O O O O Si O O Si O Si O O O Si Si O Si Si Si O Si O O O Si O O O O O O O O Si O O O O O Si O O O Hf Hf Hf Hf Hf Hf O Hf O Hf O O O O O Hf Hf O O O O Hf O O O Hf O O O O O Hf O O O O Hf Hf Hf Hf O O O O O O O O Hf O Hf O O O Hf O O O O Hf O O O O Hf O Hf O O Hf O O Ga O O O O Nb Ga O O O O Nb O O O Nb O O O Nb Nb O Nb O O", "tags": "11110110001110111110001100100110001001000111100100111100011001000011011112122121111121212221122221111212121121221211221111211221112211222222122211111111111111111111111111", "positions_angstrom": [[9.788, 7.73, 11.929], [7.138, 2.322, 14.64], [7.228, 8.975, 11.966], [2.159, 6.998, 9.7], [8.864, 7.868, 6.618], [8.478, 2.41, 12.358], [1.258, 5.678, 10.094], [5.533, 2.681, 6.955], [7.373, 4.471, 6.315], [2.384, 2.802, 9.171], [3.07, 9.488, 12.797], [9.407, 4.255, 10.506], [2.828, 7.132, 15.328], [10.433, 10.126, 8.846], [4.72, 10.256, 10.811], [8.739, 1.265, 10.016], [10.536, 0.965, 11.95], [3.154, 1.602, 9.916], [8.08, 7.512, 9.659], [9.747, 3.645, 5.667], [7.304, 3.575, 8.76], [9.928, 2.061, 6.047], [8.327, 7.954, 12.606], [0.416, 8.753, 12.486], [4.35, 5.27, 9.075], [6.373, 3.944, 7.466], [2.353, 7.709, 11.139], [0.784, 9.171, 7.834], [3.167, 4.187, 8.956], [0.492, 4.419, 10.816], [0.593, 4.004, 12.45], [6.188, 0.344, 5.937], [8.029, 0.079, 7.782], [1.421, 7.861, 8.52], [8.973, 1.087, 11.598], [2.064, 2.247, 7.708], [4.922, 0.519, 8.289], [5.229, 3.562, 11.362], [10.311, 8.581, 6.697], [8.949, 4.845, 6.448], [3.718, 6.763, 9.155], [3.841, 9.101, 18.724], [9.54, 7.828, 10.331], [8.454, 4.62, 9.279], [4.656, 1.031, 9.823], [1.906, 10.106, 7.151], [2.13, 1.106, 6.574], [7.588, 3.248, 13.368], [5.07, 1.144, 6.789], [5.334, 5.141, 7.807], [4.551, 10.033, 12.408], [5.8, 8.992, 12.767], [5.581, 2.241, 10.427], [7.684, 5.958, 9.783], [7.746, 10.481, 6.176], [3.649, 1.097, 5.991], [9.071, 6.394, 5.943], [5.151, 4.889, 10.438], [3.852, 3.36, 12.152], [9.815, 1.931, 7.676], [0.899, 1.515, 5.576], [4.834, 0.82, 13.302], [9.45, 4.824, 8.005], [9.256, 0.728, 8.615], [8.181, 7.773, 8.103], [7.981, 8.925, 5.737], [2.013, 7.296, 13.888], [6.358, 3.82, 12.518], [8.751, 1.072, 5.459], [1.988, 8.304, 12.594], [7.014, 8.464, 10.432], [1.11, 3.106, 10.089], [5.487, 6.498, 20.918], [7.277, 9.26, 24.142], [5.499, 7.816, 19.163], [9.027, 6.676, 23.043], [5.524, 1.424, 23.041], [3.689, 5.311, 20.448], [5.525, 6.673, 23.044], [0.771, 4.442, 15.14], [7.091, 5.182, 20.44], [2.162, 7.7, 16.687], [9.026, 2.178, 19.089], [0.41, 6.406, 18.909], [2.024, 10.555, 24.512], [10.482, 3.528, 19.347], [0.28, 5.267, 22.564], [2.222, 3.955, 20.308], [0.276, 9.262, 24.143], [2.025, 6.674, 23.048], [0.272, 10.516, 22.559], [2.018, 6.463, 20.952], [5.618, 1.213, 20.9], [3.774, 10.511, 22.557], [0.276, 4.01, 24.145], [7.277, 2.537, 22.753], [2.023, 2.86, 24.568], [2.086, 9.155, 20.492], [9.054, 7.65, 19.239], [6.096, 2.688, 17.252], [9.045, 6.127, 20.82], [9.027, 8.111, 24.57], [9.032, 7.752, 17.181], [5.525, 10.552, 24.514], [7.301, 10.205, 20.461], [0.277, 7.793, 22.753], [3.114, 5.545, 15.492], [1.934, 1.198, 20.799], [9.024, 10.553, 24.518], [3.735, 10.365, 20.348], [9.027, 1.425, 23.043], [3.776, 9.26, 24.141], [0.329, 10.196, 20.402], [2.025, 8.114, 24.572], [7.242, 0.98, 18.809], [0.236, 8.878, 18.833], [7.278, 10.51, 22.557], [3.775, 7.786, 22.756], [5.468, 9.216, 20.666], [9.089, 9.046, 20.766], [3.748, 6.554, 18.919], [5.656, 2.356, 19.206], [0.275, 2.544, 22.75], [1.868, 2.425, 18.948], [10.286, 6.231, 12.233], [7.276, 7.787, 22.754], [9.022, 5.302, 24.515], [2.061, 7.857, 18.712], [9.028, 1.134, 20.856], [4.178, 3.038, 15.305], [5.526, 2.86, 24.567], [3.772, 5.259, 22.561], [0.469, 5.177, 20.414], [5.251, 4.082, 20.092], [7.273, 5.261, 22.559], [3.775, 2.537, 22.754], [5.524, 5.302, 24.517], [3.774, 4.009, 24.145], [9.027, 2.861, 24.57], [2.023, 1.426, 23.039], [8.883, 2.252, 17.03], [5.526, 8.111, 24.568], [7.276, 4.008, 24.143], [2.025, 5.303, 24.524], [5.763, 7.834, 17.117], [0.694, 2.205, 13.075], [7.612, 3.435, 19.701], [4.191, 7.968, 14.929], [7.231, 6.378, 18.952], [7.96, 10.407, 12.069], [7.103, 1.49, 16.316], [3.873, 2.304, 13.624], [7.335, 8.828, 19.021], [8.53, 10.483, 16.213], [2.847, 3.828, 17.734], [1.342, 2.133, 16.803], [10.19, 5.307, 13.955], [5.805, 0.079, 16.097], [0.319, 9.78, 15.701], [7.456, 8.419, 14.953], [5.754, 8.749, 15.614], [3.787, 1.495, 19.002], [2.127, 2.252, 14.154], [10.071, 1.828, 14.574], [2.587, 3.735, 15.899], [9.262, 8.586, 15.663], [0.235, 0.986, 18.756], [10.347, 1.085, 16.166], [8.514, 4.461, 13.96], [9.879, 6.975, 14.761]]}, "run_times": ["melt and quench of 2 cells with the learned potential PET-MAD, 64 runs (170 atoms): 2,083 to 6,668 s each on 4 vCPUs (AMD EPYC, Intel Xeon).", "r²SCAN relaxation, 128 runs (170 atoms): 102 to 1,479 s each on 16 vCPUs (AMD EPYC, Intel Xeon).", "HSE06 single point, 4 runs (170 atoms): 487 to 857 s each on 16 vCPUs (AMD EPYC, Intel Xeon)."]}